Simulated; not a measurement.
{"formula": "BaHgSn2Cl8", "space_group": "P-1", "property": "electric field gradients and quadrupole couplings", "method": {"name": "r²SCAN+rVV10", "program": "dft", "known_error": "These runs use's own PAW data, which differ from the ground state's."}, "notes": ["The gradients are for atoms at rest. Vzz is the tensor's principal value of largest size. A coupling is the size of eQVzz/h, for the isotope's tabulated quadrupole moment Q (Stone, IAEA, INDC(NDS)-0833, 2021). A site's number counts its element's sites in the structure's order.", "Spin–orbit coupling is left out, which can move the gradients at and beside Hg and Sn. In our tests it moved some heavy elements' by next to nothing, and Bi's in Bi₂Se₃ by over half.", "We haven't compared a gradient at Hg with measurement, so the known error doesn't cover it.", "The remaining notes are on the crystal's structure and ground state.", "The gap of a halide in r²SCAN+rVV10 is typically 25 to 35% too narrow, by our tests."], "caution": "Some of these results are doubtful; see the notes after them.", "values": {"sites": {"Ba": {"Vzz_1e21_V_per_m2": -9.91, "asymmetry": 0.85, "isotope": "137Ba", "quadrupole_coupling_size_MHz": 56.6, "highest_NQR_line_MHz": 31.5}, "Hg": {"Vzz_1e21_V_per_m2": -51.5, "asymmetry": 0.19, "Vzz_axis": "towards a neighbouring Cl", "isotope": "201Hg", "quadrupole_coupling_size_MHz": 482, "highest_NQR_line_MHz": 242}, "Sn": {"Vzz_1e21_V_per_m2": -13.1, "asymmetry": 0.22}, "Cl1": {"Vzz_1e21_V_per_m2": 20.8, "asymmetry": 0.03, "isotope": "35Cl", "quadrupole_coupling_size_MHz": 41.1, "highest_NQR_line_MHz": 20.6}, "Cl2": {"Vzz_1e21_V_per_m2": 10.3, "asymmetry": 0.36, "isotope": "35Cl", "quadrupole_coupling_size_MHz": 20.4, "highest_NQR_line_MHz": 10.4}, "Cl3": {"Vzz_1e21_V_per_m2": 5.6, "asymmetry": 0.15, "isotope": "35Cl", "quadrupole_coupling_size_MHz": 11.1, "highest_NQR_line_MHz": 5.55}, "Cl4": {"Vzz_1e21_V_per_m2": 10.1, "asymmetry": 0.92, "isotope": "35Cl", "quadrupole_coupling_size_MHz": 19.9, "highest_NQR_line_MHz": 11.3}}}, "structure": {"cell": {"a": 5.177, "b": 7.452, "c": 9.093, "alpha": 88.41, "beta": 87.21, "gamma": 87.61}, "sites": [["Ba", "1a", 0, 0, 0], ["Hg", "1b", 0, 0, 0.5], ["Sn", "2i", 0.5741, 0.503, 0.7279], ["Cl", "2i", 0.2833, 0.9382, 0.2989], ["Cl", "2i", 0.1942, 0.7381, 0.7443], ["Cl", "2i", 0.3932, 0.2851, 0.9611], ["Cl", "2i", 0.2637, 0.3447, 0.5611]], "relaxed_in": "r²SCAN+rVV10", "starting_structure": "a calculated one from the Alexandria database"}, "ground_state": {"method": "r²SCAN+rVV10", "program": "dft", "energy_above_hull_meV_per_atom": 81, "magnetic_order": "none"}, "notes_on_the_results": {"notes": ["Where the asymmetry is near 1, Vzz's sign and axis say little.", "The remaining notes are on the crystal's structure and ground state.", "The crystal's relaxation moved far from the starting structure.", "Started from a learned potential's guess instead, DFT relaxes the crystal into another form, with space group P-1 and 29.90 Å³ per atom, which is 25 meV per atom lower, and which the energy above the hull doesn't count."]}, "run_times": {"this_property": ["r²SCAN+rVV10 single point with electric field gradients (12 atoms, 112 k-points): 34 s on 4 vCPUs (Intel Xeon)."]}}